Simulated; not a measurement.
{"formula": "AlV4S8", "space_group": "Pmn2_1", "property": "relaxed structure and ground state", "method": {"name": "r²SCAN0", "program": "dft", "in_general": "The crystal is relaxed with density functional theory in a plane-wave PAW code, using r²SCAN0, a hybrid of r²SCAN with a quarter of exact exchange, with spin. DFT starts from a learned potential's guess (PET-MAD or PET-OMat) where that lies near the starting structure, and from the starting structure too where the guess goes far. A few collinear magnetic orders are tried wherever a moment survives, and the relaxation keeps the starting symmetry unless such an order lowers it. All this is at 0 K, for perfectly ordered crystals, without zero-point energy, spin–orbit coupling, a Hubbard U or long-range dispersion forces. Here r²SCAN relaxes each crystal first and searches its magnetic orders. r²SCAN0 then relaxes it again on a coarser k-mesh, and its energy is corrected to the usual mesh by the change that r²SCAN shows between the two. In HSE06, where we tested it, that leaves an error of about 2 meV per atom in an insulator, and up to 20 in a metal. Where both functionals give a crystal no moments and a gap of over 0.15 eV, and r²SCAN shows that the coarser mesh displaces its structure, that is corrected in the same way."}, "values": {"volume_Å3_per_atom": 18.74, "density_g_per_cm3": 3.32, "formation_energy_eV_per_atom": -1.48, "band_gap_eV": 2.72, "least_direct_gap_eV": 2.79, "magnetic_order": "antiferromagnetic", "net_spin_moment_μB_per_formula_unit": 0.0, "largest_atomic_spin_moment_μB": 1.73}, "structure": {"cell": {"a": 7.105, "b": 7.037, "c": 9.746}, "sites": [["Al", "2a", 0, 0.246, 0], ["V", "2a", 0, 0.0224, 0.4024], ["V", "2a", 0, 0.4929, 0.3844], ["V", "4b", 0.2387, 0.2525, 0.6097], ["S", "2a", 0, 0.4803, 0.6285], ["S", "2a", 0, 0.5144, 0.1273], ["S", "2a", 0, 0.9846, 0.1348], ["S", "2a", 0, 0.9998, 0.6234], ["S", "4b", 0.2348, 0.7568, 0.369], ["S", "4b", 0.2362, 0.2489, 0.3733]], "relaxed_in": "r²SCAN0", "starting_structure": "a calculated one from the Materials Project", "before_relaxation": {"space_group": "F-43m", "cell": {"a": 9.713}, "sites": [["Al", "4a", 0, 0, 0], ["V", "16e", 0.3944, 0.3944, 0.3944], ["S", "16e", 0.1354, 0.1354, 0.1354], ["S", "16e", 0.6293, 0.6293, 0.6293]]}}, "notes_on_the_results": {"notes": ["Relaxed AlV₄S₈: space group Pmn2_1, 26 atoms in the primitive cell, 18.74 Å³ per atom, 3.32 g/cm³", "The crystal began in space group F-43m with 13 atoms in the primitive cell, and lost some of that symmetry.", "Neighbours: Al has 4 S (2 at 2.26 and 2 at 2.28 Å) [AlS₄ tetrahedron]. V1 has 6 S at 2.16 to 2.62 Å and 2 V at 3.10 Å [VS₆ octahedron, uneven bonds, angles 78 to 100°]. V2 has 6 S at 2.38 to 2.51 Å [VS₆ octahedron, angles 84 to 95°]. V3 has 6 S at 2.30 to 2.53 Å and 1 V at 3.10 Å [VS₆ octahedron, uneven bonds, angles 80 to 95°]. S1 and S6 have 3 V at 2.30 to 2.40 Å. S2, S3 and S5 have 1 Al at 2.26 to 2.28 Å and 3 V at 2.48 to 2.62 Å. S4 has 3 V (1 at 2.16 and 2 at 2.46 Å).", "Formation energy: −1.480 eV per atom, from fcc Al (space group Fm-3m), bcc V (space group Im-3m, ferromagnetic in the lowest state that our search found in r²SCAN0, unlike the real metal) and orthorhombic S₈ (space group Fddd).", "Magnetism: undecided, since r²SCAN0 can't rank its best parallel and opposed orders. The results here are for the one that is antiferromagnetic, with no net moment. Spins are parallel out to 3.39 Å, and opposed in all of the V2–V3 pairs at 3.72 Å and in none of the V1–V2 pairs at 3.73 Å. The spins form (001) layers 2.1 to 2.8 Å apart, two up and two down. The moments within atomic spheres, whose radii are about 0.4 of each atom's shortest bond and so grow with it, are V1 ±1.25, V2 ±1.73, V3 ±1.70, S1 ±0.08, S4 ±0.12, S6 ±0.10 μB. r²SCAN's lowest order has no gap, so the orders were also searched in r²SCAN with a U, and its best with opposed spins was then relaxed in r²SCAN0, as were parallel spins. In r²SCAN0 it lies 0.5 meV per V below them, which is too little to rank them. The order that can't be ranked against this one has a net moment. In r²SCAN itself, the best order with opposed spins lies 12.6 meV per V above parallel spins. The parallel state has little or no gap there.", "The d or f electrons can settle in several states. Started from orbitals that a U had ordered, they end 59 meV per atom lower than from the usual start, before r²SCAN0 moves any atom, and that state is given. The U itself isn't in the result.", "r²SCAN had relaxed the crystal to 17.56 Å³ per atom.", "Band gap (r²SCAN0): 2.72 eV, indirect, from Γ to the zone-boundary point k = (0.5, 0, 0.5). The least direct gap is 2.79 eV, at the zone-boundary point k = (0.5, 0, 0.5). On this structure r²SCAN's gap is 0.19 eV, from the zone-boundary point k = (0.5, 0.5, 0.5) to the zone-boundary point k = (0, 0.5, 0), and its least direct gap is 0.29 eV. Here k is in the reciprocal axes of the conventional cell."]}, "run_times": {"this_calculation": ["r²SCAN single point, 9 runs: from 7 s (13 atoms, 5×5×5 k-mesh, light settings) to 26 s (13 atoms, 432 k-points, spin-polarised) on 4 vCPUs (AMD EPYC), summing to 2.5 min.", "r²SCAN single point, 9 runs (26 atoms, spin-polarised): from 12 s (108 k-points, light settings) to 1.9 min (245 k-points) on 16 vCPUs, summing to 6.8 min.", "r²SCAN relaxation, 3 runs (spin-polarised): from 8 s (13 atoms, 6×6×6 k-mesh, 6 steps) to 71 s (26 atoms, 96 k-points, 10 steps) on 16 vCPUs (AMD EPYC), summing to 93 s.", "r²SCAN single point (13 atoms, 5×5×5 k-mesh, spin-polarised, light settings): 33 s on 4 vCPUs (AMD EPYC).", "r²SCAN+U single point, 4 runs: from 11 s (13 atoms, 4×4×4 k-mesh, light settings) to 5.0 min (26 atoms, 32 k-points, spin-polarised, light settings) on 4 vCPUs, summing to 6.7 min.", "r²SCAN+U single point (26 atoms, 32 k-points, spin-polarised, light settings): 16 s on 16 vCPUs (AMD EPYC).", "r²SCAN+U search for the lowest filling of the orbitals, 2 runs (13 atoms, 16 k-points, spin-polarised, light settings): 9 s to 1.8 min each on 4 vCPUs.", "r²SCAN+U single point, 10 runs (spin-polarised): from 8 s (13 atoms, 3×3×3 k-mesh, light settings) to 1.8 min (26 atoms, 32 k-points, light settings) on 4 vCPUs, summing to 8.2 min.", "r²SCAN+U single point (26 atoms, 108 k-points, spin-polarised): 49 s on 16 vCPUs (AMD EPYC).", "r²SCAN0 single point, 4 runs (spin-polarised): from 81 s (13 atoms, 4×4×4 k-mesh) to 69 min (26 atoms, 32 k-points) on 16 vCPUs, summing to 94 min.", "r²SCAN0 single point (26 atoms, 32 k-points, spin-polarised): 7.9 min on 32 vCPUs (AMD EPYC).", "PBEsol+U single point, 6 runs (spin-polarised): from 9 s (13 atoms, 16 k-points) to 36 s (26 atoms, 8 k-points) on 4 vCPUs, summing to 2.0 min.", "PBEsol+U search for the lowest filling of the orbitals, 4 runs (spin-polarised, light settings): from 60 s (13 atoms, 16 k-points) to 6.6 min (26 atoms, 8 k-points) on 4 vCPUs, summing to 18 min.", "PBEsol+U single point, 12 runs (spin-polarised): from 7 s to 31 s (both of those: 13 atoms, 16 k-points) on 4 vCPUs, summing to 3.7 min.", "r²SCAN0 single point, 3 runs (26 atoms, spin-polarised): from 73 s (32 k-points) to 4.5 min (3×3×3 k-mesh) on 16 vCPUs, summing to 7.7 min.", "r²SCAN0 single point (26 atoms, 32 k-points, spin-polarised): 2.6 min on 32 vCPUs (AMD EPYC).", "r²SCAN0 single point, with its SCF unconverged (26 atoms, 32 k-points, spin-polarised): 2.0 min on 16 vCPUs (AMD EPYC).", "r²SCAN0 relaxation (26 atoms, 32 k-points, spin-polarised, 19 steps): 3.1 h on 32 vCPUs (AMD EPYC).", "r²SCAN0 relaxation, 2 runs (spin-polarised): 9.0 min (13 atoms, 4×4×4 k-mesh, 5 steps) and 59 min (26 atoms, 32 k-points, 6 steps) on 16 vCPUs (Intel Xeon).", "r²SCAN0 relaxation (26 atoms, 32 k-points, spin-polarised, 6 steps): 8.1 min on 32 vCPUs (AMD EPYC).", "r²SCAN single point with band energies, 3 runs (26 atoms, 200 k-points, spin-polarised): from 1.7 min (bands at 9 k-points) to 3.3 min (bands at 102 k-points) on 16 vCPUs, summing to 7.7 min.", "r²SCAN0 single point with band energies (26 atoms, 3×3×3 k-mesh, bands at 5 k-points, spin-polarised): 4.0 min on 16 vCPUs (AMD EPYC).", "Together these used 162 vCPU-hours."]}}